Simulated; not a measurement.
{"formula": "BaGeP2", "space_group": "C2/c", "property": "spin–orbit splittings at the band edges", "method": {"name": "r²SCAN with spin–orbit coupling", "program": "dft", "known_error": "In our tests on 11 semiconductors with no atom heavier than tellurium, r²SCAN's split-off energies were typically 5% under the measured ones (in Carrier and Wei, arXiv:cond-mat/0403409), while its gaps are usually too narrow, and its spin splittings have had only one test against measurement (Sakano et al., arXiv:1205.3005)."}, "notes": ["The bands, and so the gap, were made self-consistent with spin–orbit coupling, with no atom moved.", "The crystal has an inversion, which with time reversal keeps every level twofold, so no band's spins are split.", "Coordinates of k are in the reciprocal axes of the conventional cell."], "caution": "The crystal's structure or ground state is in some doubt; see the notes after the results.", "structure": {"cell": {"a": 10.617, "b": 10.615, "c": 14.821, "beta": 100.19}, "sites": [["Ba", "8f", 0.0357, 0.1866, 0.3958], ["Ba", "8f", 0.2162, 0.4366, 0.1128], ["Ge", "8f", 0.1032, 0.1885, 0.6644], ["Ge", "8f", 0.1455, 0.4375, 0.8343], ["P", "4e", 0, 0.4253, 0.25], ["P", "4e", 0, 0.948, 0.25], ["P", "8f", 0.0458, 0.3138, 0.9317], ["P", "8f", 0.2056, 0.0619, 0.5693], ["P", "8f", 0.2389, 0.187, 0.2506]], "relaxed_in": "r²SCAN+rVV10", "starting_structure": "a calculated one from the Alexandria database"}, "values": {"r²SCAN_gap_without_the_coupling_eV": 1.04, "r²SCAN_gap_with_the_coupling_eV": 1.03, "valence_top_at": "near k = (0.21, 0.21, −0.08)", "conduction_bottom_at": "Γ", "valence_spin_splitting_meV": 0, "valence_spin_splitting_coefficient_α_eV_Å": 0, "conduction_spin_splitting_meV": 0, "conduction_spin_splitting_coefficient_α_eV_Å": 0}, "ground_state": {"method": "r²SCAN+rVV10", "program": "dft", "energy_above_hull_meV_per_atom": 25, "magnetic_order": "none"}, "notes_on_the_results": {"notes": ["Without the coupling, neither edge is a threefold level that lies clear of the other bands, so no split-off energy is given.", "The remaining notes are on the crystal's structure and ground state.", "At its size, the gap in r²SCAN+rVV10 is typically 20 to 40% too narrow, by our tests, and can be under half the real one."]}, "run_times": {"this_property": ["r²SCAN single point (32 atoms, 16 k-points): 26 s on 4 vCPUs (Intel Xeon).", "r²SCAN single point (32 atoms, 48 k-points): 17 s on 16 vCPUs (AMD EPYC).", "r²SCAN single point with band energies, 2 runs (32 atoms, 16 k-points): 22 s (bands at 20 k-points) and 40 s (bands at 52 k-points) on 16 vCPUs (AMD EPYC).", "r²SCAN+SOC single point with band energies (32 atoms, 16 k-points, with a search for the band edges over many further k-points): 34 s on 16 vCPUs (AMD EPYC).", "Together these used 32 vCPU-minutes."]}}